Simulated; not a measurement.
{"formula": "Fr(NH3)2NH2", "space_group": "C222_1", "property": "refractive index and optical absorption", "method": {"name": "r²SCAN+rVV10 by independent particles, moved to HSE06's gap, without excitons, local fields, phonons or spin–orbit coupling", "program": "dft", "known_error": "In our tests on 54 crystals with direct gaps over 1.2 eV, it missed the refractive index measured below the gap by 3% on average, while Abbe numbers were about a quarter too high, and absorption near the edge was often only half the measured."}, "notes": ["Local fields would lower the index and the absorption most for light polarised perpendicular to its chains.", "The onsets share the error of HSE06's gap. In our tests on 150 semiconductors to which it gave 1 to 4 eV, HSE06 missed the measured gap by 0.3 eV on average, and was up to about 1 eV too narrow in ionic ones.", "The remaining notes are on the crystal's structure and ground state.", "Nearly all the compounds of Fr from which the hull is built are copies of like elements' compounds, so a missing competing phase is likelier than usual.", "The gap in r²SCAN+rVV10 is typically 20 to 30% too narrow, by our tests."], "caution": "The crystal's structure or ground state is in some doubt; see the notes after the results.", "structure": {"cell": {"a": 6.331, "b": 10.893, "c": 7.568}, "sites": [["Fr", "4b", 0, 0.0437, 0.25], ["N", "4a", 0.6035, 0, 0], ["N", "8c", 0.3175, 0.2779, 0.411], ["H", "8c", 0.0017, 0.5029, 0.8947], ["H", "8c", 0.1679, 0.3042, 0.4437], ["H", "8c", 0.322, 0.2772, 0.2766], ["H", "8c", 0.163, 0.3126, 0.9511]], "relaxed_in": "r²SCAN+rVV10", "starting_structure": "a guess, made by putting other elements into another crystal's structure, with its cell estimated from like compounds, by learned potentials and a fit to DFT's volumes"}, "values": {"refractive_index_at_long_wavelengths": 1.63, "electronic_permittivity": 2.67, "refractive_index_at_589_nm": 1.66, "refractive_index_at_589_nm_by_polarisation": {"along a": 1.64, "along b": 1.72, "along c": 1.62}, "birefringence_at_long_wavelengths": 0.074, "birefringence_at_589_nm": 0.097, "abbe_number": 31, "onset_of_direct_absorption_at_1_per_μm_eV": 3.49, "onset_above_band_gap_eV": 0.11, "onset_of_direct_absorption_at_10_per_μm_eV": 5.59, "direct_absorption_at_589_nm_per_μm": 0, "efficiency_of_an_ideal_solar_cell_0.5_μm_thick_by_direct_absorption_percent": 1.2}, "ground_state": {"method": "r²SCAN+rVV10", "program": "dft", "energy_above_hull_meV_per_atom": 19, "magnetic_order": "none"}, "notes_on_the_results": {"notes": ["Every transition is moved up by 0.92 eV, which makes the least direct gap 3.38 eV, as in HSE06. That is also its band gap.", "The transition across r²SCAN+rVV10's least direct gap, at Γ, is forbidden or nearly so: its Kane energy 2|p|²/m is under 0.01 eV. The first transition at that point whose mean Kane energy is 1 eV or more lies 0.06 eV higher.", "Some polarisation reaches 1 per μm at 3.44 eV, and at 5.18 eV all of them do, a spread of 1.74 eV. By axis, it is first reached at 5.01 eV along a, 3.44 eV along b and 5.18 eV along c.", "Up to 10 eV, the mean ε₂, smoothed by 0.1 eV, has peaks of 0.99 at 6.2 eV and 1.8 at 8.9 eV.", "The remaining notes are on the crystal's structure and ground state.", "The crystal's relaxation moved far from the starting structure."]}, "run_times": {"this_property": ["HSE06 single point with band energies (24 atoms, 45 k-points, bands at 5 k-points): 22 s on 16 vCPUs (Intel Xeon).", "r²SCAN+rVV10 single point with independent-particle optics, 2 runs (24 atoms, 60 k-points): 45 s (1 k-point for the optics, 33 empty bands) and 6.1 min (62 empty bands, k·p interpolation between the k-points) on 4 vCPUs (Intel Xeon).", "Together these used 33 vCPU-minutes."]}}